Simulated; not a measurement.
{"formula": "Sc8PTe3S3", "space_group": "R-3m", "property": "electric field gradients and quadrupole couplings", "method": {"name": "r²SCAN", "program": "dft", "known_error": "In our tests on 74 crystals, 83 quadrupole couplings of various elements lay typically 10% from the measured ones, and within 25% four times in five, though small ones can be far off."}, "notes": ["The gradients are for atoms at rest. Vzz is the tensor's principal value of largest size. A coupling is the size of eQVzz/h, for the isotope's tabulated quadrupole moment Q (Stone, IAEA, INDC(NDS)-0833, 2021). A site's number counts its element's sites in the structure's order.", "Spin–orbit coupling is left out, which can move the gradients at and beside Te. In our tests it moved some heavy elements' by next to nothing, and Bi's in Bi₂Se₃ by over half."], "caution": "Some of these results are doubtful; see the notes after them.", "structure": {"cell": {"a": 7.645, "c": 19.636}, "sites": [["Sc", "6c", 0, 0, 0.2687], ["Sc", "18h", 0.166, 0.834, 0.0685], ["P", "3a", 0, 0, 0], ["Te", "9d", 0.5, 0, 0.5], ["S", "9e", 0.5, 0, 0]], "relaxed_in": "r²SCAN", "starting_structure": "a calculated one from the Alexandria database"}, "values": {"sites": {"Sc1": {"Vzz_1e21_V_per_m2": 0.38, "asymmetry": 0.0, "Vzz_axis": "along c", "isotope": "45Sc", "quadrupole_coupling_size_MHz": 2.03, "highest_NQR_line_MHz": 0.435}, "Sc2": {"Vzz_1e21_V_per_m2": -0.83, "asymmetry": 0.27, "Vzz_axis": "at 25° to its shortest bond (to P)", "isotope": "45Sc", "quadrupole_coupling_size_MHz": 4.4, "highest_NQR_line_MHz": 0.936}, "P": {"Vzz_1e21_V_per_m2": -0.33, "asymmetry": 0.0}, "Te": {"Vzz_1e21_V_per_m2": 6.12, "asymmetry": 0.91}, "S": {"Vzz_1e21_V_per_m2": -0.79, "asymmetry": 0.62, "isotope": "33S", "quadrupole_coupling_size_MHz": 1.32, "highest_NQR_line_MHz": 0.699}}}, "ground_state": {"method": "r²SCAN", "program": "dft", "energy_above_hull_meV_per_atom": 76, "magnetic_order": "none"}, "notes_on_the_results": {"notes": ["At P, Te and S, a coarser mesh of k-points may change the gradient by up to a quarter, or by 0.04 × 10²¹ V/m² where it is small.", "Where the asymmetry is near 1, Vzz's sign and axis say little."]}, "run_times": {"this_property": ["r²SCAN single point with electric field gradients, 2 runs (15 atoms): 10 s (9×9×9 k-mesh) and 13 s (320 k-points) on 16 vCPUs."]}}